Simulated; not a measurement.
{"formula": "Rb2Ni2PtSe4", "space_group": "Fmmm", "property": "Bader charges", "method": {"name": "r²SCAN+rVV10, with Bader's analysis of the density", "program": "our DFT code", "known_error": "In our tests on over 100 crystals, our DFT code's and VASP's mean charges of an element differed by 0.01 e in the median, and by about 0.3 e at most, in perchlorates, where our DFT code's match a calculation with all the electrons."}, "notes": ["A Bader charge is not an oxidation state: in a salt it's usually smaller, and in an alloy it also counts how the atoms share the space.", "Our own script averages the atoms' charges, and gives any maximum of the density on a bond between two like atoms of a non-metal or metalloid to those atoms.", "The values leave out spin–orbit coupling."], "caution": "The crystal's structure or ground state is in some doubt; see the notes after the results.", "structure": {"cell": {"a": 6.036, "b": 11.022, "c": 13.326}, "sites": [["Rb", "8i", 0, 0, 0.3483], ["Ni", "8e", 0.25, 0.25, 0], ["Pt", "4a", 0, 0, 0], ["Se", "16m", 0, 0.1726, 0.117]], "relaxed_in": "r²SCAN+rVV10", "starting_structure": "a calculated one from the Open Quantum Materials Database"}, "values": {"mean_charges_e": {"Rb": 0.8, "Ni": 0.35, "Pt": -0.17, "Se": -0.53}, "mean_basin_volumes_Å3": {"Rb": 27.1, "Ni": 14.5, "Pt": 23.2, "Se": 28.8}}, "ground_state": {"method": "r²SCAN+rVV10", "program": "our DFT code", "energy_above_hull_meV_per_atom": 9, "magnetic_order": "none"}, "notes_on_the_results": {"notes": ["The remaining notes are on the crystal's structure and ground state.", "At its size, the gap in r²SCAN+rVV10 is typically 20 to 40% too narrow, by our tests, and can be under half the real one."]}, "run_times": {"this_property": ["Our DFT code, r²SCAN+rVV10 single point with Bader charges (9 atoms, 192 k-points): 56 s on 4 vCPUs (Intel Xeon)."]}}